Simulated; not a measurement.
{"formula": "C14H11Cl3N4O2", "space_group": "P-1", "property": "relaxed structure and formation energy", "method": {"name": "r²SCAN+rVV10", "program": "dft", "known_error": "On molecular and organic crystals with hydrogen in our tests, none with a Hubbard U, it put 14 formation energies 0.1 eV per atom below their measured enthalpies, and made volumes 5% too small, on average. Its competing phases and elements may have used any of our builds. Put on one zero, their energies agreed within 0.13 meV per atom in nine of ten, but about one magnetic run in fifty ended in another state."}, "notes": ["The hull is built from a list of measured and predicted phases of these elements, in the same method. Most of those were relaxed by a learned potential and then loosely by DFT, which in a few left the potential's cell as it was.", "The formation energy leaves out zero-point energy, which matters with so much hydrogen.", "The cohesive energy is relative to free atoms, and not to free molecules.", "An organic compound can lie far above the hull and still keep, since its bonds change only over high barriers.", "The groups are judged by their atoms' distances, and leave out bonds to metals.", "A label such as C1 counts that element's sites, in the structure's order.", "The formation energy is relative to graphite, H₂ molecules, O₂ molecules, N₂ molecules and Cl₂ molecules.", "Our list of phases has no other structure of this formula, so none was compared.", "In a crystal of molecules, the gap in r²SCAN+rVV10 was typically 35 to 45% narrower than by G₀W₀ in our tests."], "structure": {"cell": {"a": 8.325, "b": 8.498, "c": 11.395, "alpha": 72.43, "beta": 70.25, "gamma": 80.63}, "sites": [["C", "2i", -0.0136, 0.463, 0.3335], ["C", "2i", -0.0107, 0.6125, 0.3579], ["C", "2i", 0.0786, 0.2592, 0.0612], ["C", "2i", 0.0965, 0.9062, 0.7798], ["C", "2i", 0.1314, 0.8786, 0.8947], ["C", "2i", 0.1293, 0.1942, 0.2794], ["C", "2i", 0.1347, 0.3652, 0.2907], ["C", "2i", 0.1448, 0.671, 0.3381], ["C", "2i", 0.1943, 0.0074, 0.661], ["C", "2i", 0.3024, 0.911, 0.023], ["C", "2i", 0.2885, 0.4317, 0.2696], ["C", "2i", 0.2962, 0.5811, 0.2927], ["C", "2i", 0.3712, 0.0411, 0.7908], ["C", "2i", 0.4479, 0.1722, 0.5625], ["H", "2i", 0.0599, 0.1175, 0.3735], ["H", "2i", 0.1298, 0.3215, 0.6034], ["H", "2i", 0.1487, 0.7865, 0.3589], ["H", "2i", 0.1859, 0.8757, 0.1018], ["H", "2i", 0.2584, 0.1367, 0.2506], ["H", "2i", 0.3498, 1.0195, 0.0281], ["H", "2i", 0.4004, 0.8092, 0.0295], ["H", "2i", 0.4183, 0.6278, 0.2742], ["H", "2i", 0.4086, 0.1782, 0.4796], ["H", "2i", 0.4423, 0.2962, 0.5739], ["H", "2i", 0.4218, 0.8828, 0.4494], ["O", "2i", 0.17, 0.0419, 0.5551], ["O", "2i", 0.4976, 0.0964, 0.7917], ["N", "2i", 0.0224, 0.7763, 0.9943], ["N", "2i", 0.0416, 0.1864, 0.1896], ["N", "2i", 0.2638, 0.9469, 0.9019], ["N", "2i", 0.3307, 0.0701, 0.6766], ["Cl", "2i", 0.2128, 0.6044, 0.6379], ["Cl", "2i", 0.2429, 0.3832, 0.9795], ["Cl", "2i", 0.4836, 0.3264, 0.2109]], "relaxed_in": "r²SCAN+rVV10", "before_relaxation": {"source": "a measured one from the Crystallography Open Database", "space_group": "P-1", "cell": {"a": 8.407, "b": 8.654, "c": 11.801, "alpha": 71.81, "beta": 70.75, "gamma": 82.34}, "sites": [["C", "2i", 0.0002, 0.4544, 0.3321], ["C", "2i", 0.0077, 0.604, 0.3505], ["C", "2i", 0.0892, 0.2602, 0.0719], ["C", "2i", 0.0905, 0.906, 0.778], ["C", "2i", 0.1223, 0.8728, 0.8902], ["C", "2i", 0.1326, 0.1887, 0.2869], ["C", "2i", 0.1427, 0.3576, 0.296], ["C", "2i", 0.1635, 0.6607, 0.3316], ["C", "2i", 0.1916, 0.011, 0.6646], ["C", "2i", 0.2912, 0.8905, 0.0202], ["C", "2i", 0.297, 0.4218, 0.277], ["C", "2i", 0.3086, 0.571, 0.2942], ["C", "2i", 0.362, 0.0369, 0.7971], ["C", "2i", 0.444, 0.1767, 0.5745], ["H", "2i", 0.0719, 0.1209, 0.3689], ["H", "2i", 0.0903, 0.335, 0.625], ["H", "2i", 0.1702, 0.7602, 0.3443], ["H", "2i", 0.1912, 0.8505, 0.0873], ["H", "2i", 0.246, 0.1421, 0.2634], ["H", "2i", 0.3278, 0.9834, 0.0318], ["H", "2i", 0.3785, 0.8068, 0.0201], ["H", "2i", 0.4132, 0.6098, 0.2807], ["H", "2i", 0.4192, 0.1796, 0.5], ["H", "2i", 0.4338, 0.2848, 0.5827], ["H", "2i", 0.4432, 0.8659, 0.4309], ["O", "2i", 0.1713, 0.049, 0.5615], ["O", "2i", 0.4861, 0.0921, 0.8008], ["N", "2i", 0.01, 0.7694, 0.9851], ["N", "2i", 0.0491, 0.1844, 0.196], ["N", "2i", 0.2551, 0.9375, 0.9009], ["N", "2i", 0.3246, 0.0718, 0.6843], ["Cl", "2i", 0.1988, 0.6106, 0.6425], ["Cl", "2i", 0.2563, 0.3828, 0.9959], ["Cl", "2i", 0.4852, 0.3164, 0.2293]]}}, "values": {"formation_energy_eV_per_atom": -0.184, "energy_above_hull_meV_per_atom": 285, "cohesive_energy_eV_per_atom": 4.96, "band_gap_eV": 3.46, "gap_is_direct": false, "least_direct_gap_eV": 3.52, "density_g_per_cm3": 1.72, "volume_Å3_per_atom": 10.61, "magnetic_order": "none", "covalent_groups_of_non_metals_per_formula_unit": {"C14H11Cl3N4O2": 1}, "dimensions_of_bonding": 0, "is_polar": false, "nearest_neighbours_Å": {"C–H": 1.08, "C–O": 1.22, "C–N": 1.32, "C–C": 1.38, "C–Cl": 1.69}, "neighbours": {"C1 and C11": "2 C at 1.39 to 1.40 Å (123° apart) and 1 Cl at 1.74 Å", "C2, C8 and C12": "1 H at 1.08 Å and 2 C at 1.38 to 1.39 Å (C–C–C 119 to 120°)", "C3": "2 N at 1.32 and 1.35 Å (115° apart) and 1 Cl at 1.69 Å", "C4": "2 C at 1.38 and 1.42 Å and 1 N at 1.39 Å", "C5": "2 N at 1.35 and 1.36 Å and 1 C at 1.38 Å", "C6": "2 H at 1.09 Å (108° apart), 1 N at 1.47 Å and 1 C at 1.51 Å (N–C–C 115°)", "C7": "3 C (2 at 1.40 and 1 at 1.51 Å)", "C9": "1 O at 1.23 Å, 1 N at 1.41 Å and 1 C at 1.42 Å", "C10 and C14": "3 H at 1.08 to 1.09 Å and 1 N at 1.45 to 1.46 Å", "C13": "1 O at 1.22 Å and 2 N at 1.38 and 1.39 Å", "H1, H2, H3, H4, H5, H6, H7, H8, H9, H10 and H11": "1 C at 1.08 to 1.09 Å", "O1 and O2": "1 C at 1.22 to 1.23 Å", "N1": "2 C at 1.32 and 1.35 Å (103° apart)", "N2, N3 and N4": "3 C at 1.35 to 1.47 Å", "Cl1, Cl2 and Cl3": "1 C at 1.69 to 1.74 Å"}, "lowest_mixture_of_other_formulas": [{"formula": "NH4Cl", "space_group": "P-43m", "share_of_atoms": 0.485, "formation_energy_eV_per_atom": -0.706, "structure_is_from": "the Materials Project"}, {"formula": "C", "share_of_atoms": 0.38}, {"formula": "CO2", "space_group": "Pa-3", "share_of_atoms": 0.088, "formation_energy_eV_per_atom": -1.384, "structure_is_from": "the Materials Project"}, {"formula": "N2", "space_group": "P4_2/mnm", "share_of_atoms": 0.037, "formation_energy_eV_per_atom": -0.047, "structure_is_from": "the Materials Project"}, {"formula": "C2Cl6", "space_group": "Pnma", "share_of_atoms": 0.01, "formation_energy_eV_per_atom": -0.301, "structure_is_from": "the Materials Project"}], "energy_above_that_mixture_meV_per_atom": 285}, "measured": ["Measured at 293 K: a = 8.407 Å, b = 8.654 Å, c = 11.801 Å, α = 71.81°, β = 70.75° and γ = 82.34° (Belyakov et al., Acta Crystallographica C, 2005; COD 2014598). The relaxed volume is 6.2% smaller. In the measured cell, the relaxed fractional coordinates put every atom but H within 0.26 Å of its measured place, and every H within 0.38 Å. A measured place of H is often rough, above all where it was found with X-rays, which hardly see H and put it too near the atom that it is bonded to."], "notes_on_the_results": {"notes": ["DFT reaches this structure both by itself and after a learned potential has taken the relaxation's first steps. No distortion of lower symmetry was looked for, except any that an order of spins or orbitals brings, so the crystal may be unstable against one.", "Its volume ends 6% smaller than in the measured structure from which it began. The calculation leaves out thermal and zero-point expansion.", "The strongest bonds, judged by their lengths, form separate C₁₄H₁₁O₂N₄Cl₃ groups, and the shortest contact between those is H–H at 2.36 Å. Between atoms other than H it is C–O at 3.08 Å.", "No moments survive from a start with parallel spins.", "The band gap is indirect, from a point near k = (0.09, 0.4, −0.31) to the zone-boundary point k = (0.5, 0, 0). The least direct gap lies at a point near k = (0.12, 0.41, −0.31). Here k is in the reciprocal axes of the conventional cell."]}, "run_times": {"relaxation_and_ground_state": ["The learned potential PET-MAD, first guess at the structure, which DFT may not use (68 atoms): 27 s on 4 vCPUs (Intel Xeon).", "r²SCAN+rVV10 single point, 2 runs (68 atoms, 12 k-points, spin-polarised): 21 to 27 s each on 16 vCPUs (Intel Xeon).", "r²SCAN+rVV10 relaxation, 3 runs (68 atoms): from 24 s (12 k-points, 11 steps) to 2.2 min (12 k-points, 15 steps) on 16 vCPUs, summing to 3.1 min.", "r²SCAN+rVV10 single point with band energies, 3 runs (68 atoms, 18 k-points): from 18 s (bands at 30 k-points) to 30 s (bands at 68 k-points) on 16 vCPUs (AMD EPYC), summing to 70 s.", "Together these used 84 vCPU-minutes."]}}